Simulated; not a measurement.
{"material": "amorphous Nb₀.₇La₀.₃O₂.₂ on 4H-SiC", "family": "amorphous insulators on GaN and silicon carbide", "design": {"channel": "4H-SiC", "host": "Nb", "guest": "La", "share": 0.3, "nitrogen": 0}, "what": "one periodic stack of amorphous Nb₀.₇La₀.₃O₂.₂ and 4H-SiC(0001), with two interfaces", "formula": "La9Nb21C120H24O78Si120", "method": "Quenched from the melt with the learned potential PET-MAD, and partly relaxed in r²SCAN with the channel's inner planes held. The barriers use this stack's line-up, HSE06 edges for the channel, and dielectric-dependent PBE0 edges for the vibrating glass. The channel is two mirrored halves, whose backs are capped with hydrogen and face each other across a gap.", "check_against_measurements": {"summary": "Barriers for holes were compared with 18 photoemission values from three groups, mostly of simple oxides on GaN. A change of insulator within one group's values was 0.63 eV off, against 1.03 eV for predicting no change, but among the metal oxides alone it was hardly better than predicting no change. Barriers for electrons failed the same check (1.6 eV off, no better than no change), and oxynitrides, the interface's own dipole and the other properties are unchecked.", "properties": {"barrier for holes": {"bar": "missed, with an error in a change of 0.63 eV, where 0.5 was allowed and predicting no change gives 1.03", "least_change_taken_as_resolved": "0.65 eV"}}, "failed": {"barrier for electrons": "an error in a change of 1.63 eV, against a bar of 0.50 and 1.60 for predicting no change"}}, "known_limit": "Against 12 measured cases on GaN and SiC, ten of this method's conduction edges were within about 0.8 eV, as often high as low. MgO's was about 3 eV too low, and that of an oxide of Al and Ti 1.5 eV too high. So a change in the barrier for electrons between insulators was no better than predicting none.", "caveats": ["By our own rule, a cell is partly crystallised if its cations' strongest Bragg peak is over half a perfect crystal's. Glassy ones have 0.15 to 0.4 of it, and some lie between.", "The hybrid's gaps of these glasses can miss those of real films by about 2 eV either way. Silica's is 9.9 eV against a measured 8.9 (Afanas'ev and Stesmans, 2000), and MgO's barriers on GaN are 2.3 eV for holes and 0.1 for electrons, against a measured 1.2 and 2.8 (Supardan and colleagues, 2019)."], "quench_ps": 13.8, "partly_crystallised": false, "strongest_bragg_peak_of_the_cations": 0.278, "barriers_ev": {"electrons": -0.583, "holes": 2.848}, "r2scan_gap_at_one_k_point_ev": 0.614, "largest_force_left_ev_angstrom": 0.463, "structure_from_learned_potential": {"lattice_angstrom": [[9.228, 5.328, 0.0], [-9.228, 5.328, 0.0], [0.0, 0.0, 50.604]], "sites_fractional": [["Si", 0.001, 0.5034, 0.5406], ["Si", 0.1602, 0.832, 0.5401], ["Si", 0.994, 0.9975, 0.5412], ["Si", 0.1627, 0.3377, 0.5424], ["Si", 0.3311, 0.6704, 0.5403], ["Si", 0.3346, 0.1686, 0.5441], ["Si", 0.4952, 0.5062, 0.5412], ["Si", 0.6647, 0.8361, 0.5409], ["Si", 0.5007, 0.0033, 0.5409], ["Si", 0.6698, 0.3322, 0.5425], ["Si", 0.8283, 0.6679, 0.542], ["Si", 0.835, 0.169, 0.54], ["C", 0.1654, 0.6683, 0.5281], ["C", 0.3315, 0.002, 0.5294], ["C", 0.1651, 0.1685, 0.5315], ["C", 0.3284, 0.5013, 0.5287], ["C", 0.499, 0.8354, 0.5287], ["C", 0.5007, 0.3369, 0.5308], ["C", 0.6639, 0.6689, 0.5288], ["C", 0.8313, 0.0001, 0.5283], ["C", 0.6668, 0.1679, 0.5284], ["C", 0.8329, 0.5026, 0.53], ["C", 0.9944, 0.8328, 0.5285], ["C", 1.0, 0.3368, 0.5284], ["Si", 0.1665, 0.6667, 0.4913], ["Si", 0.3332, 0.0009, 0.4921], ["Si", 0.1667, 0.1671, 0.4928], ["Si", 0.3321, 0.4998, 0.4917], ["Si", 0.5, 0.8337, 0.4916], ["Si", 0.5001, 0.3336, 0.4927], ["Si", 0.6664, 0.667, 0.4917], ["Si", 0.8328, 0.9996, 0.4915], ["Si", 0.6665, 0.167, 0.4916], ["Si", 0.833, 0.5004, 0.4922], ["Si", 0.9986, 0.8331, 0.4916], ["Si", 0.0004, 0.3341, 0.4915], ["C", 0.1667, 0.5, 0.4794], ["C", 0.3333, 0.8333, 0.4794], ["C", 0.1667, 1.0, 0.4794], ["C", 0.3333, 0.3333, 0.4794], ["C", 0.5, 0.6667, 0.4794], ["C", 0.5, 0.1667, 0.4794], ["C", 0.6667, 0.5, 0.4794], ["C", 0.8333, 0.8333, 0.4794], ["C", 0.6667, 1.0, 0.4794], ["C", 0.8333, 0.3333, 0.4794], ["C", 0.0, 0.6667, 0.4794], ["C", 0.0, 0.1667, 0.4794], ["Si", 0.1667, 0.5, 0.442], ["Si", 0.3333, 0.8333, 0.442], ["Si", 0.1667, 1.0, 0.442], ["Si", 0.3333, 0.3333, 0.442], ["Si", 0.5, 0.6667, 0.442], ["Si", 0.5, 0.1667, 0.442], ["Si", 0.6667, 0.5, 0.442], ["Si", 0.8333, 0.8333, 0.442], ["Si", 0.6667, 1.0, 0.442], ["Si", 0.8333, 0.3333, 0.442], ["Si", 0.0, 0.6667, 0.442], ["Si", 0.0, 0.1667, 0.442], ["C", 0.1667, 0.6667, 0.4296], ["C", 0.3333, 0.0, 0.4296], ["C", 0.1667, 0.1667, 0.4296], ["C", 0.3333, 0.5, 0.4296], ["C", 0.5, 0.8333, 0.4296], ["C", 0.5, 0.3333, 0.4296], ["C", 0.6667, 0.6667, 0.4296], ["C", 0.8333, 0.0, 0.4296], ["C", 0.6667, 0.1667, 0.4296], ["C", 0.8333, 0.5, 0.4296], ["C", 0.0, 0.8333, 0.4296], ["C", 0.0, 0.3333, 0.4296], ["Si", 0.1667, 0.6667, 0.3923], ["Si", 0.3333, 0.0, 0.3923], ["Si", 0.1667, 0.1667, 0.3923], ["Si", 0.3333, 0.5, 0.3923], ["Si", 0.5, 0.8333, 0.3923], ["Si", 0.5, 0.3333, 0.3923], ["Si", 0.6667, 0.6667, 0.3923], ["Si", 0.8333, 0.0, 0.3923], ["Si", 0.6667, 0.1667, 0.3923], ["Si", 0.8333, 0.5, 0.3923], ["Si", 0.0, 0.8333, 0.3923], ["Si", 0.0, 0.3333, 0.3923], ["C", 1.0, 0.5, 0.3799], ["C", 0.1667, 0.8333, 0.3799], ["C", 0.0, 0.0, 0.3799], ["C", 0.1667, 0.3333, 0.3799], ["C", 0.3333, 0.6667, 0.3799], ["C", 0.3333, 0.1667, 0.3799], ["C", 0.5, 0.5, 0.3799], ["C", 0.6667, 0.8333, 0.3799], ["C", 0.5, 1.0, 0.3799], ["C", 0.6667, 0.3333, 0.3799], ["C", 0.8333, 0.6667, 0.3799], ["C", 0.8333, 0.1667, 0.3799], ["Si", 1.0, 0.5, 0.3425], ["Si", 0.1667, 0.8333, 0.3425], ["Si", 0.0, 0.0, 0.3425], ["Si", 0.1667, 0.3333, 0.3425], ["Si", 0.3333, 0.6667, 0.3425], ["Si", 0.3333, 0.1667, 0.3425], ["Si", 0.5, 0.5, 0.3425], ["Si", 0.6667, 0.8333, 0.3425], ["Si", 0.5, 1.0, 0.3425], ["Si", 0.6667, 0.3333, 0.3425], ["Si", 0.8333, 0.6667, 0.3425], ["Si", 0.8333, 0.1667, 0.3425], ["C", 0.1667, 0.6667, 0.3301], ["C", 0.3333, 0.0, 0.3301], ["C", 0.1667, 0.1667, 0.3301], ["C", 0.3333, 0.5, 0.3301], ["C", 0.5, 0.8333, 0.3301], ["C", 0.5, 0.3333, 0.3301], ["C", 0.6667, 0.6667, 0.3301], ["C", 0.8333, 0.0, 0.3301], ["C", 0.6667, 0.1667, 0.3301], ["C", 0.8333, 0.5, 0.3301], ["C", 0.0, 0.8333, 0.3301], ["C", 0.0, 0.3333, 0.3301], ["H", 0.1667, 0.6667, 0.3089], ["H", 0.3333, 0.0, 0.3089], ["H", 0.1667, 0.1667, 0.3089], ["H", 0.3333, 0.5, 0.3089], ["H", 0.5, 0.8333, 0.3089], ["H", 0.5, 0.3333, 0.3089], ["H", 0.6667, 0.6667, 0.3089], ["H", 0.8333, 0.0, 0.3089], ["H", 0.6667, 0.1667, 0.3089], ["H", 0.8333, 0.5, 0.3089], ["H", 0.0, 0.8333, 0.3089], ["H", 0.0, 0.3333, 0.3089], ["Si", 0.0031, 0.5019, 0.9996], ["Si", 0.1622, 0.8321, 0.999], ["Si", 0.9995, 0.9995, 0.9997], ["Si", 0.1658, 0.3342, 0.9995], ["Si", 0.3332, 0.6685, 0.0007], ["Si", 0.3336, 0.1689, 0.9988], ["Si", 0.5035, 0.5002, 0.0006], ["Si", 0.6664, 0.8352, 0.9992], ["Si", 0.4976, 0.9984, 0.0012], ["Si", 0.6688, 0.3338, 0.0011], ["Si", 0.8344, 0.6673, 0.0007], ["Si", 0.8339, 0.1689, 0.9999], ["C", 0.1673, 0.6689, 0.0127], ["C", 0.331, 0.0009, 0.0114], ["C", 0.1669, 0.1676, 0.0113], ["C", 0.3345, 0.5002, 0.012], ["C", 0.4994, 0.8336, 0.0128], ["C", 0.5005, 0.3324, 0.0127], ["C", 0.6675, 0.6682, 0.0124], ["C", 0.8342, 0.0022, 0.0118], ["C", 0.6663, 0.1661, 0.0128], ["C", 0.8349, 0.5004, 0.0123], ["C", 0.9989, 0.8343, 0.0131], ["C", 0.0002, 0.3335, 0.0124], ["Si", 0.1667, 0.6673, 0.0497], ["Si", 0.3325, 0.0001, 0.0493], ["Si", 0.1667, 0.1668, 0.0493], ["Si", 0.3334, 0.4999, 0.0496], ["Si", 0.4998, 0.8332, 0.0499], ["Si", 0.4998, 0.3329, 0.0498], ["Si", 0.6669, 0.6672, 0.0497], ["Si", 0.8336, 0.0003, 0.0494], ["Si", 0.6668, 0.1665, 0.05], ["Si", 0.8339, 0.5003, 0.0497], ["Si", 0.9998, 0.8335, 0.0498], ["Si", 0.0001, 0.3332, 0.0496], ["C", 0.1667, 0.5, 0.0621], ["C", 0.3333, 0.8333, 0.0621], ["C", 0.1667, 1.0, 0.0621], ["C", 0.3333, 0.3333, 0.0621], ["C", 0.5, 0.6667, 0.0621], ["C", 0.5, 0.1667, 0.0621], ["C", 0.6667, 0.5, 0.0621], ["C", 0.8333, 0.8333, 0.0621], ["C", 0.6667, 1.0, 0.0621], ["C", 0.8333, 0.3333, 0.0621], ["C", 0.0, 0.6667, 0.0621], ["C", 0.0, 0.1667, 0.0621], ["Si", 0.1667, 0.5, 0.0995], ["Si", 0.3333, 0.8333, 0.0995], ["Si", 0.1667, 1.0, 0.0995], ["Si", 0.3333, 0.3333, 0.0995], ["Si", 0.5, 0.6667, 0.0995], ["Si", 0.5, 0.1667, 0.0995], ["Si", 0.6667, 0.5, 0.0995], ["Si", 0.8333, 0.8333, 0.0995], ["Si", 0.6667, 1.0, 0.0995], ["Si", 0.8333, 0.3333, 0.0995], ["Si", 0.0, 0.6667, 0.0995], ["Si", 0.0, 0.1667, 0.0995], ["C", 0.1667, 0.6667, 0.112], ["C", 0.3333, 0.0, 0.112], ["C", 0.1667, 0.1667, 0.112], ["C", 0.3333, 0.5, 0.112], ["C", 0.5, 0.8333, 0.112], ["C", 0.5, 0.3333, 0.112], ["C", 0.6667, 0.6667, 0.112], ["C", 0.8333, 0.0, 0.112], ["C", 0.6667, 0.1667, 0.112], ["C", 0.8333, 0.5, 0.112], ["C", 0.0, 0.8333, 0.112], ["C", 0.0, 0.3333, 0.112], ["Si", 0.1667, 0.6667, 0.1493], ["Si", 0.3333, 0.0, 0.1493], ["Si", 0.1667, 0.1667, 0.1493], ["Si", 0.3333, 0.5, 0.1493], ["Si", 0.5, 0.8333, 0.1493], ["Si", 0.5, 0.3333, 0.1493], ["Si", 0.6667, 0.6667, 0.1493], ["Si", 0.8333, 0.0, 0.1493], ["Si", 0.6667, 0.1667, 0.1493], ["Si", 0.8333, 0.5, 0.1493], ["Si", 0.0, 0.8333, 0.1493], ["Si", 0.0, 0.3333, 0.1493], ["C", 1.0, 0.5, 0.1616], ["C", 0.1667, 0.8333, 0.1616], ["C", 0.0, 0.0, 0.1616], ["C", 0.1667, 0.3333, 0.1616], ["C", 0.3333, 0.6667, 0.1616], ["C", 0.3333, 0.1667, 0.1616], ["C", 0.5, 0.5, 0.1616], ["C", 0.6667, 0.8333, 0.1616], ["C", 0.5, 1.0, 0.1616], ["C", 0.6667, 0.3333, 0.1616], ["C", 0.8333, 0.6667, 0.1616], ["C", 0.8333, 0.1667, 0.1616], ["Si", 1.0, 0.5, 0.199], ["Si", 0.1667, 0.8333, 0.199], ["Si", 0.0, 0.0, 0.199], ["Si", 0.1667, 0.3333, 0.199], ["Si", 0.3333, 0.6667, 0.199], ["Si", 0.3333, 0.1667, 0.199], ["Si", 0.5, 0.5, 0.199], ["Si", 0.6667, 0.8333, 0.199], ["Si", 0.5, 1.0, 0.199], ["Si", 0.6667, 0.3333, 0.199], ["Si", 0.8333, 0.6667, 0.199], ["Si", 0.8333, 0.1667, 0.199], ["C", 0.1667, 0.6667, 0.2115], ["C", 0.3333, 0.0, 0.2115], ["C", 0.1667, 0.1667, 0.2115], ["C", 0.3333, 0.5, 0.2115], ["C", 0.5, 0.8333, 0.2115], ["C", 0.5, 0.3333, 0.2115], ["C", 0.6667, 0.6667, 0.2115], ["C", 0.8333, 0.0, 0.2115], ["C", 0.6667, 0.1667, 0.2115], ["C", 0.8333, 0.5, 0.2115], ["C", 0.0, 0.8333, 0.2115], ["C", 0.0, 0.3333, 0.2115], ["H", 0.1667, 0.6667, 0.2326], ["H", 0.3333, 0.0, 0.2326], ["H", 0.1667, 0.1667, 0.2326], ["H", 0.3333, 0.5, 0.2326], ["H", 0.5, 0.8333, 0.2326], ["H", 0.5, 0.3333, 0.2326], ["H", 0.6667, 0.6667, 0.2326], ["H", 0.8333, 0.0, 0.2326], ["H", 0.6667, 0.1667, 0.2326], ["H", 0.8333, 0.5, 0.2326], ["H", 0.0, 0.8333, 0.2326], ["H", 0.0, 0.3333, 0.2326], ["O", 0.5298, 0.4391, 0.9183], ["Nb", 0.4737, 0.6897, 0.6008], ["O", 0.1486, 0.5055, 0.7489], ["Nb", 0.1863, 0.5073, 0.9463], ["O", 0.3462, 0.1673, 0.5764], ["O", 0.5891, 0.8542, 0.8388], ["O", 0.1149, 0.8955, 0.8305], ["Nb", 0.4701, 0.0965, 0.6602], ["O", 0.5072, 0.006, 0.5731], ["O", 0.312, 0.7999, 0.8872], ["O", 0.7714, 0.5102, 0.6379], ["O", 0.369, 0.981, 0.7396], ["O", 0.0172, 0.5082, 0.5732], ["O", 0.0893, 0.829, 0.9161], ["Nb", 0.8326, 0.8353, 0.5984], ["O", 0.2866, 0.0607, 0.7881], ["O", 0.6258, 0.0928, 0.7208], ["O", 0.6171, 0.5589, 0.8292], ["Nb", 0.4719, 0.8831, 0.7237], ["O", 0.4836, 0.403, 0.6447], ["O", 0.5164, 0.4908, 0.9683], ["O", 0.3164, 0.4429, 0.8056], ["O", 0.4473, 0.7736, 0.7524], ["La", 0.5366, 0.962, 0.8751], ["O", 0.6169, 0.8272, 0.7073], ["O", 0.6293, 0.609, 0.7466], ["La", 0.576, 0.6892, 0.9318], ["O", 0.3291, 0.6618, 0.9679], ["O", 0.5825, 0.7743, 0.8882], ["O", 0.8405, 0.6708, 0.9681], ["O", 0.8107, 0.673, 0.5744], ["O", 0.6394, 0.6818, 0.6143], ["O", 0.6456, 0.478, 0.7069], ["O", 0.3228, 0.5321, 0.9229], ["O", 0.985, 0.8329, 0.6218], ["O", 0.4219, 0.0372, 0.8429], ["O", 0.0211, 0.5037, 0.9681], ["O", 0.5011, 0.9986, 0.9683], ["La", 0.0873, 0.5968, 0.7177], ["O", 0.8153, 0.9684, 0.6211], ["O", 0.6671, 0.3277, 0.9682], ["O", 0.8706, 0.1446, 0.6913], ["O", 0.4877, 0.2903, 0.8129], ["La", 0.8968, 0.6697, 0.8341], ["O", 0.8125, 0.7842, 0.8566], ["O", 0.6568, 0.65, 0.6739], ["O", 0.7886, 0.3846, 0.832], ["O", 0.4135, 0.5335, 0.859], ["Nb", 0.5788, 0.6291, 0.7113], ["Nb", 0.4441, 0.1206, 0.7656], ["O", 0.4902, 0.8501, 0.6171], ["Nb", 0.1117, 0.4675, 0.6004], ["Nb", 0.0579, 0.8441, 0.6556], ["O", 0.143, 0.8188, 0.5716], ["Nb", 0.6521, 0.1161, 0.9455], ["O", 0.7712, 0.4913, 0.7811], ["O", 0.3444, 0.1894, 0.966], ["O", 0.9885, 0.6675, 0.6723], ["O", 0.8484, 0.1704, 0.5715], ["Nb", 0.4086, 0.4144, 0.8327], ["O", 0.0087, 0.6342, 0.8678], ["O", 0.5161, 0.302, 0.7526], ["La", 0.3442, 0.5267, 0.7628], ["O", 0.9645, 0.9695, 0.5735], ["O", 0.9477, 0.3425, 0.6227], ["O", 0.8205, 0.1737, 0.9672], ["O", 0.5624, 0.2025, 0.9254], ["O", 0.478, 0.2351, 0.6816], ["O", 0.1423, 0.8292, 0.9675], ["O", 0.6811, 0.3247, 0.5745], ["O", 0.1654, 0.3453, 0.9668], ["O", 0.096, 0.6135, 0.6262], ["La", 0.755, 0.9215, 0.6674], ["O", 0.5999, 0.0356, 0.6684], ["O", 0.1545, 0.3591, 0.5749], ["O", 0.6579, 0.0124, 0.9185], ["O", 0.6626, 0.836, 0.5739], ["O", 0.9119, 0.6582, 0.7363], ["Nb", 0.7695, 0.2323, 0.6996], ["O", 0.3037, 0.5369, 0.6163], ["Nb", 0.7417, 0.5026, 0.7427], ["Nb", 0.9726, 0.8292, 0.946], ["O", 0.8296, 0.7979, 0.9235], ["O", 0.5175, 0.162, 0.6258], ["O", 0.2676, 0.9519, 0.6519], ["O", 0.9995, 0.9905, 0.967], ["O", 0.3316, 0.6764, 0.5729], ["Nb", 0.5115, 0.3291, 0.9458], ["O", 0.7363, 0.3241, 0.6683], ["O", 0.0063, 0.4366, 0.6789], ["O", 0.2735, 0.2156, 0.8444], ["O", 0.4842, 0.5246, 0.5732], ["O", 0.3886, 0.5255, 0.7133], ["Nb", 0.6297, 0.4515, 0.6668], ["O", 0.824, 0.3834, 0.7258], ["O", 0.3229, 0.7885, 0.7009], ["O", 0.9884, 0.9401, 0.6733], ["La", 0.3066, 0.948, 0.5996], ["Nb", 0.2842, 0.0622, 0.8274], ["Nb", 0.6151, 0.718, 0.8554], ["O", 0.0775, 0.5355, 0.9175], ["Nb", 0.9433, 0.485, 0.6493], ["O", 0.6121, 0.1522, 0.7853], ["Nb", 0.6731, 0.3324, 0.8044], ["La", 0.7063, 0.1104, 0.6045], ["O", 0.6598, 0.8378, 0.9678], ["Nb", 0.1224, 0.6986, 0.8971], ["La", 0.568, 0.4101, 0.6009]]}, "structure_after_r2scan": {"lattice_angstrom": [[9.228, 5.328, 0.0], [-9.228, 5.328, 0.0], [0.0, 0.0, 50.604]], "sites_fractional": [["Si", 0.0014, 0.5002, 0.5406], ["Si", 0.161, 0.8313, 0.5402], ["Si", 0.9952, 0.9966, 0.541], ["Si", 0.1641, 0.3323, 0.5406], ["Si", 0.3294, 0.6659, 0.541], ["Si", 0.3321, 0.1635, 0.5438], ["Si", 0.4976, 0.5025, 0.5412], ["Si", 0.6651, 0.8329, 0.541], ["Si", 0.4994, 0.0002, 0.5416], ["Si", 0.6674, 0.3303, 0.5431], ["Si", 0.8311, 0.6679, 0.5416], ["Si", 0.8341, 0.1669, 0.5404], ["C", 0.1656, 0.6665, 0.5284], ["C", 0.3319, 0.9993, 0.5294], ["C", 0.1651, 0.1646, 0.5305], ["C", 0.3305, 0.4996, 0.5289], ["C", 0.4981, 0.8319, 0.5295], ["C", 0.4993, 0.3334, 0.5307], ["C", 0.6649, 0.6667, 0.5288], ["C", 0.831, 0.9984, 0.5287], ["C", 0.6659, 0.166, 0.529], ["C", 0.8328, 0.5001, 0.5305], ["C", 0.9961, 0.8325, 0.5283], ["C", 0.9997, 0.3336, 0.5282], ["Si", 0.1667, 0.6665, 0.4914], ["Si", 0.3334, 0.0004, 0.4921], ["Si", 0.1665, 0.166, 0.4923], ["Si", 0.3327, 0.5, 0.4916], ["Si", 0.4996, 0.833, 0.4918], ["Si", 0.4999, 0.333, 0.4926], ["Si", 0.6665, 0.6667, 0.4917], ["Si", 0.8326, 0.9992, 0.4916], ["Si", 0.6662, 0.1666, 0.4919], ["Si", 0.833, 0.4999, 0.4923], ["Si", 0.9989, 0.8331, 0.4915], ["Si", 0.0, 0.3335, 0.4914], ["C", 0.1667, 0.5, 0.4794], ["C", 0.3333, 0.8333, 0.4794], ["C", 0.1667, 1.0, 0.4794], ["C", 0.3333, 0.3333, 0.4794], ["C", 0.5, 0.6667, 0.4794], ["C", 0.5, 0.1667, 0.4794], ["C", 0.6667, 0.5, 0.4794], ["C", 0.8333, 0.8333, 0.4794], ["C", 0.6667, 1.0, 0.4794], ["C", 0.8333, 0.3333, 0.4794], ["C", 0.0, 0.6667, 0.4794], ["C", 0.0, 0.1667, 0.4794], ["Si", 0.1667, 0.5, 0.442], ["Si", 0.3333, 0.8333, 0.442], ["Si", 0.1667, 1.0, 0.442], ["Si", 0.3333, 0.3333, 0.442], ["Si", 0.5, 0.6667, 0.442], ["Si", 0.5, 0.1667, 0.442], ["Si", 0.6667, 0.5, 0.442], ["Si", 0.8333, 0.8333, 0.442], ["Si", 0.6667, 1.0, 0.442], ["Si", 0.8333, 0.3333, 0.442], ["Si", 0.0, 0.6667, 0.442], ["Si", 0.0, 0.1667, 0.442], ["C", 0.1667, 0.6667, 0.4296], ["C", 0.3333, 0.0, 0.4296], ["C", 0.1667, 0.1667, 0.4296], ["C", 0.3333, 0.5, 0.4296], ["C", 0.5, 0.8333, 0.4296], ["C", 0.5, 0.3333, 0.4296], ["C", 0.6667, 0.6667, 0.4296], ["C", 0.8333, 0.0, 0.4296], ["C", 0.6667, 0.1667, 0.4296], ["C", 0.8333, 0.5, 0.4296], ["C", 0.0, 0.8333, 0.4296], ["C", 0.0, 0.3333, 0.4296], ["Si", 0.1667, 0.6667, 0.3923], ["Si", 0.3333, 0.0, 0.3923], ["Si", 0.1667, 0.1667, 0.3923], ["Si", 0.3333, 0.5, 0.3923], ["Si", 0.5, 0.8333, 0.3923], ["Si", 0.5, 0.3333, 0.3923], ["Si", 0.6667, 0.6667, 0.3923], ["Si", 0.8333, 0.0, 0.3923], ["Si", 0.6667, 0.1667, 0.3923], ["Si", 0.8333, 0.5, 0.3923], ["Si", 0.0, 0.8333, 0.3923], ["Si", 0.0, 0.3333, 0.3923], ["C", 1.0, 0.5, 0.3799], ["C", 0.1667, 0.8333, 0.3799], ["C", 0.0, 0.0, 0.3799], ["C", 0.1667, 0.3333, 0.3799], ["C", 0.3333, 0.6667, 0.3799], ["C", 0.3333, 0.1667, 0.3799], ["C", 0.5, 0.5, 0.3799], ["C", 0.6667, 0.8333, 0.3799], ["C", 0.5, 1.0, 0.3799], ["C", 0.6667, 0.3333, 0.3799], ["C", 0.8333, 0.6667, 0.3799], ["C", 0.8333, 0.1667, 0.3799], ["Si", 1.0, 0.5, 0.3425], ["Si", 0.1667, 0.8333, 0.3425], ["Si", 0.0, 0.0, 0.3425], ["Si", 0.1667, 0.3333, 0.3425], ["Si", 0.3333, 0.6667, 0.3425], ["Si", 0.3333, 0.1667, 0.3425], ["Si", 0.5, 0.5, 0.3425], ["Si", 0.6667, 0.8333, 0.3425], ["Si", 0.5, 1.0, 0.3425], ["Si", 0.6667, 0.3333, 0.3425], ["Si", 0.8333, 0.6667, 0.3425], ["Si", 0.8333, 0.1667, 0.3425], ["C", 0.1667, 0.6667, 0.3301], ["C", 0.3333, 0.0, 0.3301], ["C", 0.1667, 0.1667, 0.3301], ["C", 0.3333, 0.5, 0.3301], ["C", 0.5, 0.8333, 0.3301], ["C", 0.5, 0.3333, 0.3301], ["C", 0.6667, 0.6667, 0.3301], ["C", 0.8333, 0.0, 0.3301], ["C", 0.6667, 0.1667, 0.3301], ["C", 0.8333, 0.5, 0.3301], ["C", 0.0, 0.8333, 0.3301], ["C", 0.0, 0.3333, 0.3301], ["H", 0.1667, 0.6667, 0.3089], ["H", 0.3333, 0.0, 0.3089], ["H", 0.1667, 0.1667, 0.3089], ["H", 0.3333, 0.5, 0.3089], ["H", 0.5, 0.8333, 0.3089], ["H", 0.5, 0.3333, 0.3089], ["H", 0.6667, 0.6667, 0.3089], ["H", 0.8333, 0.0, 0.3089], ["H", 0.6667, 0.1667, 0.3089], ["H", 0.8333, 0.5, 0.3089], ["H", 0.0, 0.8333, 0.3089], ["H", 0.0, 0.3333, 0.3089], ["Si", 0.0022, 0.5002, 0.9999], ["Si", 0.1612, 0.8309, 0.999], ["Si", 0.9982, 0.9987, 1.0], ["Si", 0.1655, 0.334, 0.9996], ["Si", 0.333, 0.6675, 0.001], ["Si", 0.3335, 0.1678, 0.999], ["Si", 0.5039, 0.4991, 0.0006], ["Si", 0.6654, 0.8327, 0.9993], ["Si", 0.4974, 0.9973, 0.0013], ["Si", 0.6679, 0.3328, 0.0013], ["Si", 0.8343, 0.6665, 0.001], ["Si", 0.8334, 0.1682, 0.0005], ["C", 0.1669, 0.668, 0.0126], ["C", 0.3307, 0.9996, 0.0113], ["C", 0.1666, 0.167, 0.0112], ["C", 0.3348, 0.4996, 0.012], ["C", 0.4992, 0.8327, 0.0128], ["C", 0.5, 0.3315, 0.0128], ["C", 0.6672, 0.6669, 0.0126], ["C", 0.8329, 0.0007, 0.0119], ["C", 0.6655, 0.1652, 0.013], ["C", 0.8345, 0.4993, 0.0124], ["C", 0.9988, 0.8339, 0.0132], ["C", 0.9999, 0.3327, 0.0127], ["Si", 0.1666, 0.6672, 0.0496], ["Si", 0.3324, 0.9998, 0.0493], ["Si", 0.1666, 0.1667, 0.0492], ["Si", 0.3335, 0.4998, 0.0495], ["Si", 0.4997, 0.833, 0.0499], ["Si", 0.4998, 0.3327, 0.0499], ["Si", 0.6668, 0.6669, 0.0497], ["Si", 0.8333, 0.9999, 0.0494], ["Si", 0.6665, 0.1664, 0.05], ["Si", 0.8338, 0.5, 0.0497], ["Si", 0.9997, 0.8334, 0.0499], ["Si", 0.0, 0.333, 0.0497], ["C", 0.1667, 0.5, 0.0621], ["C", 0.3333, 0.8333, 0.0621], ["C", 0.1667, 1.0, 0.0621], ["C", 0.3333, 0.3333, 0.0621], ["C", 0.5, 0.6667, 0.0621], ["C", 0.5, 0.1667, 0.0621], ["C", 0.6667, 0.5, 0.0621], ["C", 0.8333, 0.8333, 0.0621], ["C", 0.6667, 1.0, 0.0621], ["C", 0.8333, 0.3333, 0.0621], ["C", 0.0, 0.6667, 0.0621], ["C", 0.0, 0.1667, 0.0621], ["Si", 0.1667, 0.5, 0.0995], ["Si", 0.3333, 0.8333, 0.0995], ["Si", 0.1667, 1.0, 0.0995], ["Si", 0.3333, 0.3333, 0.0995], ["Si", 0.5, 0.6667, 0.0995], ["Si", 0.5, 0.1667, 0.0995], ["Si", 0.6667, 0.5, 0.0995], ["Si", 0.8333, 0.8333, 0.0995], ["Si", 0.6667, 1.0, 0.0995], ["Si", 0.8333, 0.3333, 0.0995], ["Si", 0.0, 0.6667, 0.0995], ["Si", 0.0, 0.1667, 0.0995], ["C", 0.1667, 0.6667, 0.112], ["C", 0.3333, 0.0, 0.112], ["C", 0.1667, 0.1667, 0.112], ["C", 0.3333, 0.5, 0.112], ["C", 0.5, 0.8333, 0.112], ["C", 0.5, 0.3333, 0.112], ["C", 0.6667, 0.6667, 0.112], ["C", 0.8333, 0.0, 0.112], ["C", 0.6667, 0.1667, 0.112], ["C", 0.8333, 0.5, 0.112], ["C", 0.0, 0.8333, 0.112], ["C", 0.0, 0.3333, 0.112], ["Si", 0.1667, 0.6667, 0.1493], ["Si", 0.3333, 0.0, 0.1493], ["Si", 0.1667, 0.1667, 0.1493], ["Si", 0.3333, 0.5, 0.1493], ["Si", 0.5, 0.8333, 0.1493], ["Si", 0.5, 0.3333, 0.1493], ["Si", 0.6667, 0.6667, 0.1493], ["Si", 0.8333, 0.0, 0.1493], ["Si", 0.6667, 0.1667, 0.1493], ["Si", 0.8333, 0.5, 0.1493], ["Si", 0.0, 0.8333, 0.1493], ["Si", 0.0, 0.3333, 0.1493], ["C", 1.0, 0.5, 0.1616], ["C", 0.1667, 0.8333, 0.1616], ["C", 0.0, 0.0, 0.1616], ["C", 0.1667, 0.3333, 0.1616], ["C", 0.3333, 0.6667, 0.1616], ["C", 0.3333, 0.1667, 0.1616], ["C", 0.5, 0.5, 0.1616], ["C", 0.6667, 0.8333, 0.1616], ["C", 0.5, 1.0, 0.1616], ["C", 0.6667, 0.3333, 0.1616], ["C", 0.8333, 0.6667, 0.1616], ["C", 0.8333, 0.1667, 0.1616], ["Si", 1.0, 0.5, 0.199], ["Si", 0.1667, 0.8333, 0.199], ["Si", 0.0, 0.0, 0.199], ["Si", 0.1667, 0.3333, 0.199], ["Si", 0.3333, 0.6667, 0.199], ["Si", 0.3333, 0.1667, 0.199], ["Si", 0.5, 0.5, 0.199], ["Si", 0.6667, 0.8333, 0.199], ["Si", 0.5, 1.0, 0.199], ["Si", 0.6667, 0.3333, 0.199], ["Si", 0.8333, 0.6667, 0.199], ["Si", 0.8333, 0.1667, 0.199], ["C", 0.1667, 0.6667, 0.2115], ["C", 0.3333, 0.0, 0.2115], ["C", 0.1667, 0.1667, 0.2115], ["C", 0.3333, 0.5, 0.2115], ["C", 0.5, 0.8333, 0.2115], ["C", 0.5, 0.3333, 0.2115], ["C", 0.6667, 0.6667, 0.2115], ["C", 0.8333, 0.0, 0.2115], ["C", 0.6667, 0.1667, 0.2115], ["C", 0.8333, 0.5, 0.2115], ["C", 0.0, 0.8333, 0.2115], ["C", 0.0, 0.3333, 0.2115], ["H", 0.1667, 0.6667, 0.2326], ["H", 0.3333, 0.0, 0.2326], ["H", 0.1667, 0.1667, 0.2326], ["H", 0.3333, 0.5, 0.2326], ["H", 0.5, 0.8333, 0.2326], ["H", 0.5, 0.3333, 0.2326], ["H", 0.6667, 0.6667, 0.2326], ["H", 0.8333, 0.0, 0.2326], ["H", 0.6667, 0.1667, 0.2326], ["H", 0.8333, 0.5, 0.2326], ["H", 0.0, 0.8333, 0.2326], ["H", 0.0, 0.3333, 0.2326], ["O", 0.5247, 0.4351, 0.9183], ["Nb", 0.4922, 0.6757, 0.6008], ["O", 0.1522, 0.4364, 0.7405], ["Nb", 0.1847, 0.5099, 0.9469], ["O", 0.3369, 0.1605, 0.5761], ["O", 0.6246, 0.8939, 0.8392], ["O", 0.1447, 0.938, 0.8217], ["Nb", 0.4628, 0.0367, 0.6628], ["O", 0.502, 0.9977, 0.574], ["O", 0.3485, 0.832, 0.8969], ["O", 0.814, 0.5089, 0.6302], ["O", 0.3885, 0.933, 0.7474], ["O", 0.0228, 0.4991, 0.5731], ["O", 0.099, 0.854, 0.9164], ["Nb", 0.8435, 0.837, 0.5978], ["O", 0.3768, 0.1091, 0.7856], ["O", 0.6321, 0.0789, 0.727], ["O", 0.6601, 0.5919, 0.8283], ["Nb", 0.4828, 0.8636, 0.723], ["O", 0.5314, 0.3952, 0.6488], ["O", 0.518, 0.4881, 0.9682], ["O", 0.3845, 0.468, 0.7957], ["O", 0.4259, 0.6999, 0.7421], ["La", 0.5577, 0.9815, 0.8778], ["O", 0.6417, 0.8346, 0.7044], ["O", 0.6482, 0.6082, 0.7404], ["La", 0.5715, 0.6832, 0.932], ["O", 0.3296, 0.6609, 0.968], ["O", 0.5963, 0.7795, 0.8869], ["O", 0.8411, 0.6699, 0.9686], ["O", 0.8244, 0.6849, 0.574], ["O", 0.6521, 0.6739, 0.6153], ["O", 0.6865, 0.4927, 0.7007], ["O", 0.3144, 0.5295, 0.9222], ["O", 0.982, 0.8341, 0.624], ["O", 0.4234, 0.0439, 0.8463], ["O", 0.0192, 0.5005, 0.9683], ["O", 0.5018, 0.997, 0.9683], ["La", 0.1161, 0.5746, 0.716], ["O", 0.8172, 0.968, 0.6209], ["O", 0.6644, 0.3227, 0.9683], ["O", 0.8736, 0.1702, 0.6929], ["O", 0.5477, 0.3148, 0.8191], ["La", 0.941, 0.714, 0.8346], ["O", 0.8418, 0.8192, 0.8565], ["O", 0.7197, 0.69, 0.6697], ["O", 0.8601, 0.436, 0.8268], ["O", 0.4341, 0.5666, 0.8507], ["Nb", 0.6096, 0.6372, 0.7045], ["Nb", 0.5091, 0.1255, 0.7603], ["O", 0.4922, 0.8304, 0.6174], ["Nb", 0.1378, 0.4669, 0.5971], ["Nb", 0.0554, 0.8325, 0.6575], ["O", 0.1438, 0.8205, 0.5718], ["Nb", 0.6549, 0.1189, 0.9465], ["O", 0.7788, 0.5019, 0.7767], ["O", 0.3453, 0.1859, 0.9661], ["O", 0.9756, 0.6473, 0.6713], ["O", 0.8453, 0.1688, 0.5721], ["Nb", 0.4532, 0.4482, 0.8274], ["O", 0.0657, 0.6872, 0.8667], ["O", 0.5481, 0.2955, 0.7442], ["La", 0.352, 0.4505, 0.7514], ["O", 0.972, 0.9768, 0.5738], ["O", 0.9837, 0.3406, 0.6215], ["O", 0.8218, 0.175, 0.9679], ["O", 0.5681, 0.2042, 0.9249], ["O", 0.5154, 0.1726, 0.6879], ["O", 0.139, 0.827, 0.9674], ["O", 0.6687, 0.3216, 0.5754], ["O", 0.1664, 0.348, 0.967], ["O", 0.1294, 0.6201, 0.6231], ["La", 0.8078, 0.9548, 0.6676], ["O", 0.6296, 0.0261, 0.6644], ["O", 0.1631, 0.3455, 0.5735], ["O", 0.6742, 0.0206, 0.9196], ["O", 0.6645, 0.8297, 0.5744], ["O", 0.946, 0.6526, 0.7332], ["Nb", 0.742, 0.2221, 0.6996], ["O", 0.3243, 0.5158, 0.6153], ["Nb", 0.7656, 0.51, 0.7384], ["Nb", 0.9714, 0.8304, 0.9467], ["O", 0.8253, 0.7845, 0.9237], ["O", 0.4955, 0.121, 0.6293], ["O", 0.2554, 0.9101, 0.6524], ["O", 0.9946, 0.9896, 0.9672], ["O", 0.323, 0.6619, 0.5744], ["Nb", 0.5103, 0.3256, 0.9457], ["O", 0.7855, 0.3541, 0.6685], ["O", 0.085, 0.4729, 0.6736], ["O", 0.3049, 0.2498, 0.8376], ["O", 0.4929, 0.5181, 0.5735], ["O", 0.4232, 0.5175, 0.7016], ["Nb", 0.7103, 0.5006, 0.6606], ["O", 0.8333, 0.3756, 0.7238], ["O", 0.3555, 0.8202, 0.6958], ["O", 0.0233, 0.9482, 0.6783], ["La", 0.2987, 0.8814, 0.6023], ["Nb", 0.3242, 0.0939, 0.8242], ["Nb", 0.6435, 0.7493, 0.8534], ["O", 0.0846, 0.5639, 0.9188], ["Nb", 0.9832, 0.4812, 0.6462], ["O", 0.6697, 0.1828, 0.7838], ["Nb", 0.72, 0.3595, 0.8034], ["La", 0.7003, 0.099, 0.6046], ["O", 0.6573, 0.8302, 0.9679], ["Nb", 0.1506, 0.7323, 0.8996], ["La", 0.5115, 0.347, 0.6014]]}, "definitions": "The barrier for holes is the channel's valence edge less the insulator's, and that for electrons is the insulator's conduction edge less the channel's. By our own rule, the glass's valence edge passes over one filled level for every 20 anions, which in oxides usually puts it 0.2 to 0.7 eV under the highest, and with nitrogen can put it further. Its conduction edge passes over up to as many empty levels that are spread over fewer than ten atoms.", "run_times": ["r²SCAN and HSE06 on the channel's crystal (8 atoms): 8 s on 16 vCPUs (Intel Xeon).", "melt, quench and vibrations of the glass with PET-MAD, 6 runs (96 atoms): 1,632 to 2,655 s each on 4 vCPUs (AMD EPYC).", "r²SCAN relaxation of the glass in the DFT code, 6 runs (96 atoms): 173 to 681 s each on 16 vCPUs (AMD EPYC, Intel Xeon).", "levels of the glass in the DFT code, once with HSE06 and twice with dielectric-dependent PBE0, 6 runs (96 atoms): 316 to 1,322 s each on 16 vCPUs (AMD EPYC, Intel Xeon).", "melt and quench of the insulator on the channel with PET-MAD, 10 runs (276 atoms): 1,242 to 2,063 s each on 16 vCPUs (AMD EPYC).", "r²SCAN relaxation of the stack in the DFT code, 10 runs (372 atoms): 257 to 844 s each on 16 vCPUs (AMD EPYC, Intel Xeon)."]}